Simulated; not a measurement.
{"property": "migration barrier of a dopant or an impurity", "host": "HfZrO4", "host_structure": "ordered ferroelectric", "guest": "C", "defect": "interstitial C", "charge": -2, "unpaired_electrons": 0, "choice_of_charge": "A rough first look in r²SCAN tried the charges +4, +2, 0 and −2. This one was taken as the lowest of those over part of the gap. It needn't be the stable one at a given Fermi level.", "definition": "The highest point of the lowest path that was found on which the guest can travel without end in at least one direction, counted from the defect's lowest form (a form is a relaxed local minimum), at a fixed charge and spin. As for diffusion in equilibrium, the path needn't pass through that form, though a guest that starts there has to get out of it first. The guest may take a host atom's site while that atom stays beside it (within 3.3 Å for the lowest form, unless the path has a lower one, and about 4.7 Å on the way, or 0.3 Å more in the larger cell). It leaves out the energy to form the defect, and any trapping at others.", "method": "Plane-wave PAW DFT in our DFT code, on the host's r²SCAN lattice, with the supercell fixed and all atoms free. Forms were relaxed from many starts and joined by climbing-image elastic bands, in r²SCAN at 420 eV, in 96 sites with one mean-value k-point. The search then went on from its low forms and hops in 240 sites with the Γ point. In all it took 184 relaxations and 147 bands in r²SCAN. r²SCAN's barrier is from single points on the deciding structures, at 520 eV with one mean-value k-point. HSE06's adds to each of those the change from r²SCAN to HSE06 in the 96-site cell, where both relaxed the forms and the bands. HSE06 had no search of its own. The barrier has no spin polarisation. Single points at 420 eV, with the searches' k-points, then tested the lowest form and the highest saddle against r²SCAN's triplet and, if that lay under 2.5 eV above, against a start with opposite spins. Warnings about magnetism can come from those. A charged cell has a uniform background, and no correction, which would nearly cancel in a barrier. There is no zero-point, thermal, spin–orbit or added dispersion term.", "known_errors": "Against measured barriers of interstitials, r²SCAN missed 13 in covalent semiconductors, mostly silicon, by 0.11 eV on average (at worst 0.75 too low); 5 of H, Li and He in TiO₂, SnO₂ and In₂O₃ by 0.42 eV on average (at worst 1.15 too low); and 10 loosely measured ones, most in nitrides, by 0.43 eV on average (at worst 1.15 too low). HSE06 did about as well. None was of a halogen or in HfO₂, ZrO₂ or Al₂O₃, and a measured barrier can include trapping or be along a harder direction. The search can miss a lower form or path. A second one, with other random starts and twice the effort, moved 3 of 97 barriers by over 0.1 eV. VASP, on the same structures, came within 0.02 eV of 18 r²SCAN barriers of closed-shell defects in hosts with a gap, on average, and 0.11 at worst.", "migration_barrier_eV": {"r2SCAN": 1.27, "HSE06": 1.44}, "r2SCAN_barrier_is_for_travel": "along [1 0 0]", "directions": {"about": "These are r²SCAN's as relaxed, and those by extent count from form A. Directions and planes are in the conventional cell, and stand for their equivalents, which together may span more dimensions than one path does. All but the lowest had a lighter search, and so are upper bounds.", "r2SCAN_barriers_by_extent_of_travel_eV": {"along [1 0 0]": 1.27, "within the (0 1 0) plane": 1.49, "in all three dimensions": 2.17}}, "path": {"about": "Structures and energies here are r²SCAN's as relaxed, before the final single points, and energies count from form A. A letter stands for all of a form's copies by symmetry, and a hop may be taken either way. Up to five of the lowest forms are listed, with those on the path. Other atoms than those named may lie well off their sites.", "forms": {"A": {"r2SCAN_energy_eV": 0.0, "is": "C on a site of O, with a displaced O atom 1.4 Å from it. Nearest to the guest are 1 O at 1.40 Å and 1 Hf at 2.08 Å."}, "B": {"r2SCAN_energy_eV": 0.05, "is": "C 0.3 Å from a site of O, with a displaced O atom 1.5 Å from it. Nearest to the guest are 1 O at 1.50 Å and 1 Zr at 2.07 Å."}, "C": {"r2SCAN_energy_eV": 0.13, "is": "C on a site of O, with a displaced O atom 1.4 Å from it. Nearest to the guest are 1 O at 1.40 Å and 1 Zr at 2.06 Å."}, "D": {"r2SCAN_energy_eV": 0.13, "is": "C 0.6 Å from a site of O, with a displaced O atom 1.5 Å from it. Nearest to the guest are 1 O at 1.46 Å."}, "E": {"r2SCAN_energy_eV": 0.13, "is": "C 0.6 Å from a site of O, with a displaced O atom 1.5 Å from it. Nearest to the guest are 1 O at 1.47 Å."}, "F": {"r2SCAN_energy_eV": 0.19, "is": "C between the sites. Nearest to the guest are 1 O at 1.45 Å."}, "G": {"r2SCAN_energy_eV": 0.44, "is": "C 0.3 Å from a site of O, with a displaced O atom 1.5 Å from it. Nearest to the guest are 1 O at 1.50 Å."}, "H": {"r2SCAN_energy_eV": 0.56, "is": "C 0.9 Å from a site of O. Nearest to the guest are 1 O at 1.52 Å."}, "I": {"r2SCAN_energy_eV": 0.6, "is": "C between the sites. Nearest to the guest are 1 O at 1.44 Å."}, "J": {"r2SCAN_energy_eV": 0.99, "is": "C 0.5 Å from a site of O, with a displaced O atom 1.4 Å from it. Nearest to the guest are 1 O at 1.42 Å and 1 Zr at 2.09 Å."}}, "hops": [{"hop": 1, "between": ["E", "B"], "largest_moves": "Hf by 0.4 Å", "r2SCAN_energies_along_it_eV": [0.13, 0.14, 0.14, 0.07, 0.05]}, {"hop": 2, "between": ["I", "E"], "largest_moves": "C by 1.9 Å", "r2SCAN_energies_along_it_eV": [0.6, 0.65, 0.89, 1.27, 0.4, 0.13], "is_the_highest": true}, {"hop": 3, "between": ["I", "G"], "largest_moves": "O by 0.9 Å and C by 0.8 Å", "r2SCAN_energies_along_it_eV": [0.6, 0.71, 0.56, 0.59, 0.44]}, {"hop": 4, "between": ["H", "G"], "largest_moves": "O by 0.8 Å and C by 0.6 Å", "r2SCAN_energies_along_it_eV": [0.56, 0.61, 0.57, 0.49, 0.44]}, {"hop": 5, "between": ["H", "J"], "largest_moves": "O by 1.4 Å and C by 1.4 Å", "r2SCAN_energies_along_it_eV": [0.56, 0.75, 0.94, 1.02, 1.14, 0.99]}, {"hop": 6, "between": ["J", "D"], "largest_moves": "O by 1.9 Å", "r2SCAN_energies_along_it_eV": [0.99, 1.03, 0.88, 0.7, 0.38, 0.13]}, {"hop": 7, "between": ["F", "D"], "largest_moves": "C by 2.0 Å", "r2SCAN_energies_along_it_eV": [0.19, 0.26, 0.46, 0.83, 1.26, 0.13]}, {"hop": 8, "between": ["E", "F"], "largest_moves": "C by 1.7 Å and O by 1.3 Å", "r2SCAN_energies_along_it_eV": [0.13, 0.4, 0.93, 0.97, 1.16, 1.13, 0.92, 0.76, 0.67, 0.42, 0.19]}], "a_sequence_of_hops_that_repeats": [1, 2, 3, 4, 5, 6, 7, 8, 1], "at_the_highest_saddle": "Nearest to the guest are 2 O at 1.91 to 2.10 Å, 2 Hf at 2.05 to 2.18 Å and 1 Zr at 2.35 Å.", "r2SCAN_top_of_the_lowest_path_found_that_passes_through_A_as_relaxed_eV": 1.82}, "r2SCAN_as_relaxed_by_sites_in_the_supercell_eV": {"96": 1.27, "240": 1.27, "96, for the larger cell's form and saddle": 1.28}, "structures": {"about": "The cells are the host's r²SCAN ones. The atoms are those within 4.5 Å of the guest, in Å from it, as r²SCAN relaxed them. The saddle needn't lie beside the lowest form.", "space_group": "Pc (7)", "conventional_cell_ang": [[5.079, 0.0, 0.0], [0.0, 5.051, 0.0], [-0.016, 0.0, 5.266]], "supercell_ang": [[10.173, -10.103, -5.266], [-10.173, -10.103, 5.266], [-5.046, -10.103, -10.531]], "lowest_form": ["C 0.00 0.00 0.00", "O -0.73 0.86 0.83", "Hf 1.22 -1.35 -1.00", "Zr -1.33 0.97 -1.36", "Zr -1.29 -1.30 1.21", "Hf 1.27 0.96 1.58", "O 2.61 0.00 0.20", "O 0.49 -2.50 0.66", "O -0.03 -0.36 -2.71", "O -2.76 -0.06 0.14", "O -0.01 -0.50 2.76", "O 0.50 2.06 -1.98", "O 0.74 2.83 0.74", "O -2.13 -2.42 -0.53", "O -2.05 2.75 -0.55", "O 2.50 -0.37 -2.43", "O -2.60 -0.42 -2.46", "O 0.49 -3.04 -1.97", "O 2.50 -0.38 2.84", "O -2.27 2.14 2.21", "O -2.62 -0.33 2.82", "O 0.44 2.02 3.29", "O 3.06 -2.38 -0.53", "Hf 1.23 0.99 -3.68", "Zr -1.28 3.61 1.24", "Hf 1.25 3.70 -1.07", "Zr 3.79 0.98 -1.39", "O 3.10 2.72 -0.58", "Zr -1.32 0.97 3.85", "Zr 3.80 -1.40 1.25", "O 3.10 1.98 2.10", "O -2.04 -3.08 2.10", "Hf -3.90 -1.37 -1.06", "O -2.05 1.98 -3.20", "Hf -3.91 0.98 1.58", "Zr -1.30 -1.37 -4.01", "Zr -1.31 -4.04 -1.37"], "highest_saddle": ["C 0.00 0.00 0.00", "O -1.82 0.09 0.57", "Hf -0.98 1.41 -1.12", "O 1.89 0.52 -0.74", "Hf -0.65 -1.41 1.53", "Zr 1.64 1.21 1.18", "Zr 1.66 -1.42 -1.30", "O 1.24 -0.57 2.18", "O 0.45 -2.65 0.27", "O 0.34 2.73 0.10", "O -1.79 -0.29 -2.11", "O -2.10 -2.50 -0.04", "O 0.94 -0.47 -3.12", "O 0.35 2.22 -2.48", "O -2.22 2.63 0.02", "O 0.34 2.20 2.80", "O -1.52 -0.45 3.27", "O 0.36 -2.81 -2.41", "O 2.96 -2.41 0.07", "O 3.76 0.34 0.89", "Zr -3.48 1.22 1.23", "Zr -3.38 -1.42 -1.35", "O 2.93 2.71 0.09", "Hf -0.90 3.58 1.59", "Hf -0.89 -1.45 -3.65", "O -2.17 2.20 2.62", "O 0.41 -2.85 2.88", "Hf -0.85 -3.85 -1.03", "Zr 1.65 3.59 -1.38", "O 3.72 -0.59 -1.91", "O -2.23 2.34 -2.73", "O -4.25 0.24 -0.53", "Hf 4.09 1.18 -0.99", "O -2.14 -2.81 -2.64", "O -2.13 -2.85 2.64", "Zr 1.71 -3.89 1.32", "Hf -0.90 1.23 4.21"]}, "warnings_in_any_run_including_those_set_aside": {"cutoff_below_recommended": "The cutoff of 420 eV is below the recommended 500 eV.", "changed_orbitals": "An atom's p, d or f electrons moved to other orbitals or atoms between two SCF runs.", "neb_electronic_states": "The barrier may be based on energies from two different electronic states.", "neb_end_point": "The first end point is at least 0.457 eV higher than another geometry on the same side of the energy maximum, so the barrier from this end point is underestimated.", "lost_moment": "An atom or the cell lost its initial magnetic moment."}, "run_times": ["a first look at one charge, with several r²SCAN relaxations side by side, in our DFT code (97 atoms): 578 s on 16 vCPUs (AMD EPYC).", "a stretch of the search, which is many r²SCAN relaxations and elastic bands, in our DFT code, 6 runs (97 to 241 atoms): 2,152 to 6,957 s each on 16 vCPUs (AMD EPYC).", "r²SCAN single point, in our DFT code, 2 runs (97 atoms): 31 to 33 s each on 16 vCPUs (AMD EPYC).", "r²SCAN single point, at the higher cutoff and on the finer mesh, in our DFT code, 6 runs (241 atoms): 94 to 112 s each on 16 vCPUs (AMD EPYC).", "relaxations in r²SCAN and then in HSE06, in our DFT code, 3 runs (97 atoms): 122 to 131 s each on 16 vCPUs (AMD EPYC).", "elastic bands in r²SCAN and then in HSE06, with their ends' relaxations, in our DFT code, 3 runs (97 atoms): 623 to 1,072 s each on 16 vCPUs (AMD EPYC).", "HSE06 single point, in our DFT code (97 atoms): 80 s on 16 vCPUs (AMD EPYC).", "r²SCAN single points that test a closed shell against spin-polarised states, in our DFT code (241 atoms): 293 s on 16 vCPUs (AMD EPYC).", "r²SCAN and HSE06 single points that test a closed shell against spin-polarised states, in our DFT code, 2 runs (97 atoms): 293 to 300 s each on 16 vCPUs (AMD EPYC)."]}